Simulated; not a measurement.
{"formula": "Ag5AuIn2", "space_group": "Pbam", "property": "Bader charges", "method": {"name": "r²SCAN, with Bader's analysis of the density", "program": "our DFT code", "known_error": "In our tests on over 100 crystals, our DFT code's and VASP's mean charges of an element differed by 0.01 e in the median, and by about 0.3 e at most, in perchlorates, where our DFT code's match a calculation with all the electrons."}, "notes": ["Sites are numbered by element in the order of the structure's list, and are given only where an element's atoms differ by 0.05 e or more.", "A Bader charge is not an oxidation state: in a salt it's usually smaller, and in an alloy it also counts how the atoms share the space.", "Our own script averages the atoms' charges, and gives any maximum of the density on a bond between two like atoms of a non-metal or metalloid to those atoms.", "Electrons between the atoms, as in an electride, count as an atom's unless the density has a maximum there.", "The values leave out spin–orbit coupling."], "values": {"mean_charges_e": {"Ag": -0.09, "Au": -0.63, "In": 0.53}, "charges_of_unlike_sites_e": {"Ag1": -0.09, "Ag2": -0.12, "Ag3": -0.06}, "mean_basin_volumes_Å3": {"Ag": 18.0, "Au": 21.5, "In": 17.8}}, "structure": {"cell": {"a": 6.026, "b": 12.05, "c": 4.043}, "sites": [["Ag", "2a", 0, 0, 0], ["Ag", "4g", 0.0121, 0.2506, 0], ["Ag", "4h", 0.2373, 0.8722, 0.5], ["Au", "2c", 0, 0.5, 0], ["In", "4h", 0.24, 0.6224, 0.5]], "relaxed_in": "r²SCAN", "starting_structure": "a calculated one from the Alexandria database"}, "ground_state": {"method": "r²SCAN", "program": "our DFT code", "energy_above_hull_meV_per_atom": 41, "magnetic_order": "none"}, "run_times": {"this_property": ["Our DFT code, r²SCAN single point with Bader charges (16 atoms, 288 k-points): 27 s on 16 vCPUs (Intel Xeon)."]}}